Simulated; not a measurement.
{"formula": "CaSnF4", "space_group": "P4/mmm", "property": "Mössbauer parameters", "of": {"nucleus": "119Sn"}, "method": {"name": "r²SCAN", "program": "dft", "known_error": "In our tests its isomer shifts missed 27 measured ones by 0.12 mm/s on average, and its splittings were typically a quarter off, and too large for tin(II)."}, "notes": ["The parameters are for atoms at rest. Velocities are for the γ ray of 23.87 keV. The splitting has the sign of eQVzz, for the excited level's tabulated quadrupole moment Q of −132 mb (Stone, IAEA, INDC(NDS)-0833, 2021).", "The isomer shift is against CaSnO₃ or SnO₂, from the density at the nucleus by a straight line that is fitted to the measured shifts of 27 sites. How well it ranks similar crystals hasn't been tested.", "Spin–orbit coupling is left out, which can move the gradients at and beside Sn. In our tests it moved some heavy elements' by next to nothing, and Bi's in Bi₂Se₃ by over half.", "The remaining notes are on the crystal's structure and ground state.", "The gap of a halide in r²SCAN is typically 25 to 35% too narrow, by our tests."], "values": {"sites": {"Sn": {"isomer_shift_mm_per_s": 4.71, "quadrupole_splitting_mm_per_s": 0.08, "Vzz_1e21_V_per_m2": -0.92, "asymmetry": 0, "Vzz_axis": "along c"}}}, "structure": {"cell": {"a": 3.957, "c": 5.707}, "sites": [["Ca", "1a", 0, 0, 0], ["Sn", "1d", 0.5, 0.5, 0.5], ["F", "4i", 0, 0.5, 0.2344]], "relaxed_in": "r²SCAN", "starting_structure": "a calculated one from the Materials Project"}, "ground_state": {"method": "r²SCAN", "program": "dft", "energy_above_hull_meV_per_atom": 88, "magnetic_order": "none"}, "notes_on_the_results": {"notes": ["By Löwdin's projections, Sn's valence shell holds 1.89 s and 0.93 p electrons, of which the p orbital along the axis of Vzz holds 0.31 electrons, and the two across it 0.31 each on average. These counts move charge from anions to cations, so they compare only between sites with like neighbours, and to about 0.03 electron. In our tests an imbalance of under 0.2 electron followed the gradient poorly. In a few test crystals an s electron was worth about +3.6 mm/s of shift, and a p electron −0.4."]}, "run_times": {"this_property": ["r²SCAN single point with electric field gradients (6 atoms, 400 k-points): 4 s on 4 vCPUs (AMD EPYC).", "r²SCAN single point (6 atoms, 400 k-points): 6 s on 4 vCPUs (AMD EPYC).", "Together these used 40 vCPU-seconds."]}}